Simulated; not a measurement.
{"formula": "UNp2HfN4", "space_group": "P2/m", "property": "plasma frequency and Fermi velocity", "method": {"name": "r²SCAN", "program": "The DFT code and BoltzTraP2 26.3.1", "known_error": "In our tests on 28 metals, its plasma frequencies missed the measured ones by 13% in the median and were mostly too high, most of all in the magnets Fe and FeSn, at 1.7 and 2.6 times the measured."}, "notes": ["BoltzTraP2 interpolated the bands from 672 irreducible k-points. The sums over the Fermi surface are at 300 K, without spin–orbit coupling. The plasma frequency is Drude's, unscreened. All electrons are taken to have one mean free path λ, which isn't calculated. Correlations that make electrons heavier are left out.", "In reality an actinide's 5f bands are much changed by spin–orbit coupling and by correlation, which are left out, so these figures are only a rough guide wherever those bands reach the Fermi level.", "These are the figures of the magnetic order that is given, and can change much with that order.", "The remaining notes are on the crystal's structure and ground state.", "A partly filled 5f shell has several states in r²SCAN, and a calculation can end in one that is up to 0.1 eV per atom above the lowest, with another gap and another ranking of the magnetic orders. In our tests, r²SCAN's volumes for metals with moments on uranium, plutonium or americium ran from 6% too small to 15% too large. In our tests against measurement, r²SCAN bound U₂N₃ too strongly, by 0.12 to 0.15 eV per atom, though it had UN's formation energy right.", "The ground state's moments on uranium and neptunium are the spins alone, without the orbital moments that spin–orbit coupling brings. The real moments on uranium and neptunium, and their order, may be quite different, and in many such metals they vanish.", "DFT can miss strong correlation in the 5f bands of uranium and neptunium, so the real states at the Fermi level may be quite different.", "r²SCAN can give a metal moments that are too large, or that the real one lacks, and can choose the wrong order."], "values": {"plasma_frequency_eV": 1.85, "rms_fermi_velocity_1e5_m_per_s": 2.01, "resistivity_times_mean_free_path_1e-16_ohm_m2": 30.7, "lowest_plasma_frequency_eV": 1.64, "highest_plasma_frequency_eV": 2.13, "resistivity_times_mean_free_path_along_best_axis_1e-16_ohm_m2": 25.1, "resistivity_times_mean_free_path_along_worst_axis_1e-16_ohm_m2": 38.1}, "structure": {"cell": {"a": 5.894, "b": 3.366, "c": 5.91, "beta": 108.75}, "sites": [["U", "1a", 0, 0, 0], ["Np", "1f", 0, 0.5, 0.5], ["Np", "1g", 0.5, 0, 0.5], ["Hf", "1e", 0.5, 0.5, 0], ["N", "2m", 0.269, 0, 0.7795], ["N", "2n", 0.2573, 0.5, 0.2255]], "relaxed_in": "r²SCAN", "starting_structure": "a calculated one from the Alexandria database"}, "ground_state": {"method": "r²SCAN", "program": "dft", "energy_above_hull_meV_per_atom": 2, "magnetic_order": "antiferromagnetic"}, "notes_on_the_results": {"notes": ["The plasma frequency is 2.13 eV at 14° from the normal to the ab plane, 1.75 along b and 1.64 at 14° from a, with a root mean square of 1.85. On their own k-mesh, these sums have 0.45 states per eV and atom at the Fermi level.", "The resistivity times λ is 25.1 × 10⁻¹⁶ Ω m² at 12° from the normal to the ab plane, 31.7 along b and 38.1 at 12° from a, with a harmonic mean of 30.7."]}, "run_times": {"this_property": ["r²SCAN single point with band energies, 6 runs (16 atoms, 480 k-points, spin-polarised): from 2.6 min (bands at 252 k-points) to 6.6 min (bands at 336 k-points) on 16 vCPUs, summing to 31 min.", "BoltzTraP2, band interpolation and Boltzmann transport, 3 runs (16 atoms, 16 bands): from 4 s (104 irreducible k-points) to 5 s (672 irreducible k-points) on 4 vCPUs, summing to 14 s.", "Together these used 8.2 vCPU-hours."]}}